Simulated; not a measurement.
{"formula": "TaAl3", "space_group": "I4/mmm", "property": "the formation energy and the cohesive energy", "method": {"name": "the RPA on formation and cohesion, starting from the crystal as relaxed in r²SCAN", "program": "VASP 6.6.1", "as_run": ["VASP calculated the energy by the RPA, with exact exchange, on r²SCAN's orbitals, for the structure that r²SCAN relaxed, and moved no atom."], "by_quantity": ["formation energy, cohesive energy: RPA"], "in_general": "Exact exchange plus correlation in the random-phase approximation (RPA), on r²SCAN's orbitals, for the relaxed crystal, its elements and most free atoms, without vibrations. It takes metals and magnets. In our tests it missed 41 measured formation enthalpies by 0.05 eV per atom on average, and r²SCAN by 0.07. Twelve light insulators' cohesive energies were 0.1 to 0.4 eV per atom below the measurements in Goldzak et al. (2022). VASP gives the exchange and correlation energies. In a second check, our DFT code repeats them for the crystal and most elements, but no free atom. Our own scripts combine and extrapolate runs with several cutoffs, k-meshes, boxes and frozen cores.", "caveats": ["The error is judged from the changes with the k-mesh and from tests against a second program. The cohesive energy's error also has an allowance for the free atoms, which is largest, and partly a guess, for an open d shell. Both errors leave out the RPA's own error.", "The RPA's orbitals, r²SCAN's and not PBEsol's, were chosen here partly because they matched measured energies and volumes slightly better, in tests that may have included this crystal."]}, "notes": ["VASP calculated the energy by the RPA, with exact exchange, on r²SCAN's orbitals, for the structure that r²SCAN relaxed, and moved no atom.", "The exact exchange has a correction for the frozen outer core of Al, from separate runs with and without those shells in the valence.", "The error is judged from the changes with the k-mesh and from tests against a second program. The cohesive energy's error also has an allowance for the free atoms, which is largest, and partly a guess, for an open d shell. Both errors leave out the RPA's own error. The calculations went as far as 125 k-points for TaAl₃, with reduced cutoffs on the finest mesh."], "structure": {"cell": {"a": 3.836, "c": 8.505}, "sites": [["Ta", "2a", 0, 0, 0], ["Al", "2b", 0, 0, 0.5], ["Al", "4d", 0, 0.5, 0.25]], "relaxed_in": "r²SCAN", "starting_structure": "a measured one from the Crystallography Open Database"}, "values": {"formation_energy_by_the_RPA_in_eV_per_atom": -0.35, "cohesive_energy_by_the_RPA_in_eV_per_atom": 4.79}, "notes_on_the_results": {"notes": ["Formation energy by the RPA: −0.35 ± 0.03 eV per atom, from bcc Ta (space group Im-3m) and fcc Al (space group Fm-3m), whose energies were found beforehand. Solid Ta and Al are as r²SCAN+rVV10 relaxed them.", "r²SCAN itself gives a formation energy of −0.369 eV per atom.", "Cohesive energy by the RPA: 4.79 ± 0.08 eV per atom, from free atoms, without zero-point motion. For comparison, it gives 8.1 ± 0.3 for bcc Ta and 3.22 for fcc Al, in eV per atom.", "r²SCAN itself gives a cohesive energy of 5.05 eV per atom. All of these leave out spin–orbit coupling, which lowers a free atom of Ta, whose shell is open. That alone would make a measured cohesive energy lower, by up to about 0.11 eV per atom."], "on_the_method": {"uncertainty_of_the_calculation": {"formation energy": "0.03 eV per atom", "cohesive energy": "0.08 eV per atom"}}}, "run_times": {"this_calculation": ["Choice of k-meshes: 1 s on 4 vCPUs (AMD EPYC).", "VASP, r²SCAN ground state (4 atoms, 18×18×18 k-mesh): 1.8 min on 16 vCPUs (AMD EPYC).", "VASP, RPA@r²SCAN total energy with its ground state (4 atoms, 3×3×3 k-mesh, 400 eV cutoff, all bands, 267 eV response cutoff): 2.1 min on 16 vCPUs (AMD EPYC).", "VASP, EXX@r²SCAN energy with its ground state, 2 runs (4 atoms, 3×3×3 k-mesh): 22 to 36 s each on 16 vCPUs.", "VASP, RPA@r²SCAN total energy at reduced cutoffs with its ground state, 3 runs (4 atoms, 320 eV cutoff, bands to 220 eV, 150 eV response cutoff): from 48 s (3×3×3 k-mesh) to 3.9 min (5×5×5 k-mesh) on 16 vCPUs, summing to 6.1 min.", "Together these used 2.9 vCPU-hours."]}}